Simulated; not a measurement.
{"formula": "Ca4RuZn", "space_group": "C2/c", "property": "electric field gradients and quadrupole couplings", "method": {"name": "r²SCAN", "program": "dft", "known_error": "In our tests on 74 crystals, 83 quadrupole couplings of various elements lay typically 10% from the measured ones, and within 25% four times in five, though small ones can be far off."}, "notes": ["The gradients are for atoms at rest. Vzz is the tensor's principal value of largest size. A coupling is the size of eQVzz/h, for the isotope's tabulated quadrupole moment Q (Stone, IAEA, INDC(NDS)-0833, 2021). A site's number counts its element's sites in the structure's order."], "caution": "Some of these results are doubtful; see the notes after them.", "values": {"sites": {"Ca1": {"Vzz_1e21_V_per_m2": -1.94, "asymmetry": 0.17, "isotope": "43Ca", "quadrupole_coupling_size_MHz": 1.91, "highest_NQR_line_MHz": 0.409}, "Ca2": {"Vzz_1e21_V_per_m2": 1.86, "asymmetry": 1.0, "isotope": "43Ca", "quadrupole_coupling_size_MHz": 1.84, "highest_NQR_line_MHz": 0.352}, "Ru": {"Vzz_1e21_V_per_m2": -10.0, "asymmetry": 0.13, "isotope": "101Ru", "quadrupole_coupling_size_MHz": 111, "highest_NQR_line_MHz": 33.2}, "Zn": {"Vzz_1e21_V_per_m2": 1.08, "asymmetry": 0.04, "Vzz_axis": "at 43° to its shortest bond (to Ca)", "isotope": "67Zn", "quadrupole_coupling_size_MHz": 3.19, "highest_NQR_line_MHz": 0.956}}}, "structure": {"cell": {"a": 9.315, "b": 13.643, "c": 6.486, "beta": 121.6}, "sites": [["Ca", "8f", 0.1142, 0.1678, 0.0849], ["Ca", "8f", 0.2146, 0.4376, 0.2915], ["Ru", "4e", 0, 0.0013, 0.25], ["Zn", "4e", 0, 0.6371, 0.25]], "relaxed_in": "r²SCAN", "starting_structure": "a calculated one from the Alexandria database"}, "ground_state": {"method": "r²SCAN", "program": "dft", "energy_above_hull_meV_per_atom": 88, "magnetic_order": "none"}, "notes_on_the_results": {"notes": ["At Ca1, Ca2 and Ru, a coarser mesh of k-points may change the gradient by up to a quarter, or by 0.04 × 10²¹ V/m² where it is small.", "Where the asymmetry is near 1, Vzz's sign and axis say little."]}, "run_times": {"this_property": ["r²SCAN single point with electric field gradients, 2 runs (12 atoms): 18 s (288 k-points) and 29 s (540 k-points) on 16 vCPUs (AMD EPYC)."]}}